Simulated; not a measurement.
{"formula": "Lu2SiO5", "space_group": "C2/c", "property": "Seebeck coefficient against doping and temperature", "of": {"carriers": "electrons"}, "method": {"name": "Boltzmann equation at a constant relaxation time, on HSE06's bands with spin–orbit coupling, as our own script fitted them to its levels and r²SCAN's", "program": "The DFT code and BoltzTraP2 26.3.1", "known_error": "In our only tests with gaps over 1 eV in r²SCAN, on three oxides and TiCoSb, whose gaps reach 2.2 eV, it fell short of all 14 measured coefficients, typically by a third. Our checks add no k-points between the lines that a note describes, so a value can occasionally be off by several times what they show, above all where many bands cross near an edge, as in a supercell."}, "notes": ["Each mass is that of one parabolic band with as many electrons and the same conductivity or Seebeck coefficient.", "The values without an axis are for grains of all orientations side by side. In so low a symmetry the axes are the conductivity's principal ones, which are found anew at each doping and temperature.", "While one sign of carrier conducts, the coefficient depends on how the relaxation time changes with energy, and not on its length. The second set of values has scattering in proportion to the density of states, which in doped crystals missed measurements by more, nearly always falling short, and sometimes had the wrong sign.", "The highest power factor is sought among the dopings of 10¹⁷ to 10²¹ per cm³ that give the coefficient the carriers' own sign, and leave the Fermi level within 0.5 eV of the gap.", "Doping only moves the Fermi level in the static crystal's bands, which is crude at 10²¹ per cm³. Phonon drag and polarons are left out, and whether the crystal can be so doped or so heated isn't calculated.", "The remaining notes are on the crystal's structure and ground state.", "The gap in r²SCAN is typically 20 to 30% too narrow, by our tests."], "caution": "Some of these results are doubtful; see the notes after them.", "values": {"net_doping_per_cm3": [1e+18, 1e+19, 1e+20, 1e+21], "seebeck_coefficient_microvolt_per_K": {"300 K": [-392, -203, -64, null], "600 K": [-483, -288, -117, null], "900 K": [-537, -340, -158, null]}, "seebeck_coefficient_with_scattering_by_density_of_states_microvolt_per_K": {"300 K": [-346, -161, -39, null], "600 K": [-434, -241, -79, null], "900 K": [-485, -290, -113, null]}, "seebeck_coefficient_by_axis_microvolt_per_K": {"best conducting": {"300 K": [-392, -202, -64, null], "600 K": [-482, -287, -118, null], "900 K": [-538, -341, -160, null]}, "second": {"300 K": [-392, -203, -63, null], "600 K": [-484, -288, -117, null], "900 K": [-536, -339, -158, null]}, "third": {"300 K": [-392, -203, -64, null], "600 K": [-483, -288, -116, null], "900 K": [-537, -341, -156, null]}}, "conductivity_over_relaxation_time_1e18_per_ohm_m_s": {"300 K": [0.06, 0.6, 5.7, null], "600 K": [0.058, 0.58, 5.5, null], "900 K": [0.056, 0.56, 5.4, null]}, "conductivity_over_relaxation_time_by_axis_1e18_per_ohm_m_s": {"best conducting": {"300 K": [0.061, 0.61, 5.7, null], "600 K": [0.059, 0.58, 5.6, null], "900 K": [0.056, 0.56, 5.4, null]}, "second": {"300 K": [0.06, 0.6, 5.6, null], "600 K": [0.058, 0.58, 5.5, null], "900 K": [0.056, 0.56, 5.4, null]}, "third": {"300 K": [0.06, 0.6, 5.6, null], "600 K": [0.058, 0.58, 5.5, null], "900 K": [0.056, 0.56, 5.3, null]}}, "fermi_level_above_the_conduction_band_bottom_eV": {"300 K": [-0.05, 0.02, 0.16, null], "600 K": [-0.16, -0.03, 0.15, null], "900 K": [-0.29, -0.11, 0.12, null]}, "conductivity_mass_in_electron_masses": {"300 K": [0.47, 0.47, 0.5, null], "600 K": [0.48, 0.49, 0.51, null], "900 K": [0.5, 0.51, 0.53, null]}, "seebeck_mass_in_electron_masses": {"300 K": [0.45, 0.46, 0.47, null], "600 K": [0.46, 0.46, 0.47, null], "900 K": [0.47, 0.47, 0.47, null]}, "highest_power_factor_over_relaxation_time_1e10_W_per_m_K2_s": {"300 K": 2.8, "600 K": 7.7, "900 K": 14}, "doping_at_that_power_factor_per_cm3": {"300 K": 3e+19, "600 K": 8e+19, "900 K": 1e+20}, "seebeck_coefficient_at_that_power_factor_microvolt_per_K": {"300 K": -134, "600 K": -134, "900 K": -140}, "gap_of_these_bands_eV": 6.24}, "structure": {"cell": {"a": 14.256, "b": 6.641, "c": 10.225, "beta": 122.16}, "sites": [["Lu", "8f", 0.0371, 0.2438, 0.4675], ["Lu", "8f", 0.1408, 0.1225, 0.8371], ["Si", "8f", 0.1823, 0.4076, 0.3067], ["O", "8f", 0.0177, 0.0969, 0.8976], ["O", "8f", 0.0889, 0.4918, 0.1367], ["O", "8f", 0.1203, 0.2108, 0.325], ["O", "8f", 0.2018, 0.1502, 0.6769], ["O", "8f", 0.202, 0.4281, 0.9367]], "relaxed_in": "r²SCAN", "starting_structure": "a measured one from the Crystallography Open Database"}, "ground_state": {"method": "r²SCAN", "program": "dft", "energy_above_hull_meV_per_atom": 0, "magnetic_order": "none"}, "notes_on_the_results": {"notes": ["The bands are r²SCAN's, corrected by a fit to HSE06's own levels at 48 k-points. Near the edges the fit misses a point that is left out of it by about 8 meV, on average.", "The bands have a gap of 6.24 eV, against a gap of 4.90 eV in r²SCAN with spin–orbit coupling.", "Within 0.3 eV of their bottom, the conduction bands have minima at Γ (one valley).", "The sums count the calculated bands' states within 1.2 eV of the band edges, with BoltzTraP2's limit on the Fermi function's argument (fd._FD_XMAX) set to 60. For the second set, our script finds the mean squared velocity at each energy in bins of 0.005 meV, on up to eight randomly shifted k-meshes.", "BoltzTraP2 interpolated the bands from 536 k-points that symmetry leaves distinct, and misses further points near the edges by about 1 meV. The crystal's lattice planes lie up to 8.7 Å apart, so each k-point near a band edge was put on a line of 12 across the zone, at right angles to those planes. As a check, the sums were repeated with lines of half as many, and with a Fourier series that is smoother from one line to the next, each time with other random shifts. That changes the given tables of Seebeck coefficients and conductivities by 4% or less, with a coefficient's size taken as at least 86 μV/K and at most 500.", "A null Seebeck coefficient at one doping is where the Fermi level would lie over 0.5 eV beyond the gap, which wasn't calculated.", "The remaining notes are on the crystal's structure and ground state.", "An estimate puts this formula's other structure higher. It rests on a stored DFT result in the DFT code's r²SCAN."]}, "run_times": {"this_property": ["r²SCAN+SOC single point with band energies, 16 runs (32 atoms, 30 k-points): from 40 s (bands at 6 k-points) to 4.4 min (bands at 44 k-points) on 16 vCPUs, summing to 29 min.", "Gaussian-process model of a hybrid's correction to the bands, 4 runs: 1 to 2 s each on 4 vCPUs, summing to 6 s.", "HSE06+SOC single point with band energies, 7 runs (32 atoms, 12 k-points, bands at 6 k-points, light settings): 3.6 to 5.9 min each on 32 vCPUs (AMD EPYC), summing to 29 min.", "BoltzTraP2, band interpolation and Boltzmann transport, 3 runs (32 atoms, 33 bands): from 47 s to 64 s (both of those: 536 irreducible k-points) on 4 vCPUs (AMD EPYC), summing to 2.8 min.", "BoltzTraP2, band interpolation and search for valleys (32 atoms, 33 bands, 231 irreducible k-points): 3 s on 4 vCPUs (AMD EPYC).", "Together these used 23 vCPU-hours."]}}